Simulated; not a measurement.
{"formula": "Cu2MgGeSe4", "space_group": "I-42m", "property": "Pockels effect", "method": {"name": "r²SCAN perturbation theory for χ⁽²⁾, the Raman tensors, the Born charges and the vibrations at Γ, in a clamped cell at 0 K and at low optical frequency", "program": "The DFT code, with our own scripts for combining those by Veithen, Gonze and Ghosez's formula", "known_error": "The error of these figures isn't known, since our tests against measurement counted no such run."}, "notes": ["Copper's filled 3d levels lie too high in r²SCAN, which often makes the gap far too narrow, so the electrons' response may be several times too large.", "The remaining notes are on the crystal's structure and ground state.", "r²SCAN puts Cu's and Ag's filled d levels too high, so such a compound's gap is typically 0.6 to 1.1 eV too narrow, and can close."], "caution": "Some of these results are doubtful; see the notes after them.", "values": {"largest_r_pm_per_V": null, "largest_n3r_pm_per_V": null, "largest_n3r_over_the_permittivity_along_the_field_pm_per_V": null}, "structure": {"cell": {"a": 5.72, "c": 11.06}, "sites": [["Cu", "4d", 0, 0.5, 0.25], ["Mg", "2a", 0, 0, 0], ["Ge", "2b", 0, 0, 0.5], ["Se", "8i", 0.2357, 0.2357, 0.3678]], "relaxed_in": "r²SCAN", "starting_structure": "a calculated one, made by putting other elements into a structure from the Materials Project or the Crystallography Open Database and relaxing it with the learned potential PET-OMat"}, "ground_state": {"method": "r²SCAN", "program": "dft", "energy_above_hull_meV_per_atom": 18, "magnetic_order": "none"}, "notes_on_the_results": {"notes": ["This run failed a check, so its figures are only in these notes, as calculated, and aren't given as values. In r²SCAN the least direct gap is only 0.46 eV, under our limit of 0.7 eV, below which a response of third order depends strongly on the gap, and may not be converged.", "The electrons' response keeps r²SCAN's own gap, which is about 0.5 eV on its k-mesh, though a mesh can miss the band edges. The cell is clamped, as above its acoustic resonances, so the part that a piezoelectric strain adds is left out.", "r in pm/V, with its electrons' and its ions' parts in brackets, and x, y and z along a, b and c: r₆₃ = +8.39 (+9.08, −0.69), r₄₁ = +8.23 (+7.80, +0.42), and symmetry gives the rest.", "The largest coefficient for any polarisation of the light and direction of the field is 9.56 pm/V, for light polarised at θ = 55° from z and φ = 45° from x, and a field at θ = 54° from z and φ = 45° from x. The clamped permittivity along that field is 11.6.", "Of that coefficient, taken as positive, the electrons give +9.52 pm/V and the ions +0.04. The ions' largest parts come from the vibrations at 187 cm⁻¹ (+1.10 pm/V, with its kinetic energy 56% on Se and 43% on Cu), 251 cm⁻¹ (−0.55 pm/V, with 56% on Ge and 44% on Se) and 267 cm⁻¹ (−0.29 pm/V, with 81% on Mg and 17% on Se).", "The electrons' refractive index n at low frequency is 3.001 for light polarised across c and 3.239 along it. A field E changes the refractive index n by −n³rE/2.", "The product n³r reaches 281 pm/V, for about the same light and field as r.", "The ratio of n³r to the clamped permittivity along the field reaches 24.4 pm/V, for about the same light and field as n³r."]}, "run_times": {"this_property": ["r²SCAN DFPT Raman tensors and χ⁽²⁾ with their ground state (8 atoms, 4×4×4 k-mesh, 7×7×7 k-mesh for the density and further k-points of its own for the field's response): 3.2 min on 16 vCPUs (AMD EPYC).", "r²SCAN DFPT Γ-point phonons, permittivity and Born charges with their ground state (8 atoms, 200 k-points, further k-points of its own for the field's response): 68 s on 16 vCPUs (AMD EPYC).", "Together these used 69 vCPU-minutes."]}}